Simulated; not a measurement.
{"material": "amorphous SiO₂/largely crystalline HfO₂ with an oxide layer of 75% In and 25% Ta", "family": "dipole layers between amorphous silica and largely crystalline hafnia", "design": {"dopant": "Ta", "codopant": "In", "share": 75}, "added_cations_1e14_per_cm2": {"In": 5.44, "Ta": 1.81}, "method": "Learned potentials made this structure. NEP89 quenched the two films, and PET-MAD relaxed them, and then, with every mass set to 25 u, melted the middle of the stack at 5000 K, held it at 3200 K for 4.5 ps, cooled it to 1400 K in 9 ps and then to 100 K, and relaxed it. r²SCAN at 500 eV (PAW, Γ point, dipole correction) then relaxed it for up to 12 steps, towards 0.12 eV/Å. Atoms tagged 0 stayed where the potentials put them, and those tagged 2 moved as one body. The undoped stacks' and crystalline oxides' values were calculated beforehand in the DFT code, with the same PAW files. A threshold shift is the vacuum step of a blank, which is the same stack with a layer of HfO₂, less this stack's.", "check_against_measurements": "This method missed its check: for six elements, differences between mean shifts were 0.32 V off, where 0.25 was allowed and predicting no change gives 0.44. That supports a large change's direction, and not its size. The other quantities are unchecked. No measured shift was compared for In.", "limits": "There is no silicon channel, gate metal or fixed charge, and the layer was put at the interface by hand. The potentials have no explicit long-range electrostatics. PET-MAD's energies favour large dipoles more than r²SCAN's do, so it probably exaggerates differences between layers. The slab's free faces can set its gap. The melt's height is fixed by an assumed volume for each oxide, which the added thickness mostly repeats.", "note": "This is one small glass. Its step scatters from glass to glass by 0.6 to 1.2 V, depending on the layer, so only the mean of many is a prediction. A state's shares are as the DFT code divides it among the atoms, and another division would give other shares.", "zero_of_the_shifts": "The blank only adds HfO₂ to HfO₂, which should shift nothing, yet its vacuum step lies 0.26 ± 0.05 V from that of the stack with no layer, for an unknown cause. So the zero of these shifts is unsure by about that much, and those from the blank were mostly more negative than the measured ones. This layer's mean shift is negative from the blank and positive from the stack with no layer, so the calculation doesn't show which way it moves a threshold.", "threshold_shift_of_all_cells_V": {"mean": -0.159, "standard_error": 0.066, "cells": 127, "mean_from_the_stack_with_no_layer": 0.106}, "r2SCAN": {"vacuum_step_hafnia_less_silica_eV": -0.3, "slab_gap_eV": 2.759, "highest_filled_state_shares": {"O": 0.96, "Si": 0.0, "Hf": 0.04, "In": 0.0, "Ta": 0.0}, "lowest_empty_state_shares": {"O": 0.55, "Si": 0.03, "Hf": 0.02, "In": 0.4, "Ta": 0.01}, "threshold_shift_V": -1.096, "largest_force_left_eV_per_angstrom": 0.096, "dopants": {"In": {"effective_coordination_number": 4.78, "oxygen_bond_angstrom": 2.127, "share_of_its_oxygens_on_Si": 0.26, "share_of_its_oxygens_on_Hf": 0.58}, "Ta": {"effective_coordination_number": 4.26, "oxygen_bond_angstrom": 1.882, "share_of_its_oxygens_on_Si": 0.12, "share_of_its_oxygens_on_Hf": 0.5}}, "Si_O_Si_bridges": 45, "oxygens_on_one_Si": 6, "O_O_bonds": 0}, "structure_from_the_learned_potentials": {"cell_angstrom": [10.5, 10.5, 29.0], "elements": "O O Si O Si O O O O O Si Si O O O O O O O Si O O Si O O O O O Si O O O O Si O Si O Si O O Si O O O Si O O O Si O Si Si Si Si Si O O O O O O O O O Si Si Si Si O Si O Si O O O Hf O O O O O O O Hf Hf O O O O O Hf Hf O O O O O O Hf Hf O O Hf O Hf O O Hf Hf O Hf Hf O O Hf O Hf O O Hf O O O O O O Hf O Hf O O Hf O O O Hf O Hf Hf O O Hf Hf O O O O O In O O In O In Ta In O O O O O In In Ta O O", "tags": "1110110010000111110001001100101010111010100110110100000000110000011111112122121211122221112122111121111112211221122212222121222211221112112221121111111111111111111111", "positions_angstrom": [[2.152, 3.45, 11.881], [10.208, 4.652, 9.415], [1.308, 0.684, 9.192], [2.556, 7.418, 8.604], [2.411, 1.859, 11.796], [7.901, 1.195, 13.289], [2.048, 0.667, 7.777], [3.734, 3.728, 5.844], [1.26, 9.634, 9.73], [0.396, 8.59, 7.56], [4.088, 7.032, 8.254], [5.14, 9.681, 6.725], [4.251, 5.845, 7.166], [1.407, 0.87, 12.653], [3.643, 9.547, 11.192], [7.751, 3.744, 12.393], [0.17, 7.282, 9.792], [0.73, 5.637, 11.677], [7.866, 5.01, 7.455], [4.957, 4.532, 6.528], [5.914, 10.472, 7.926], [10.356, 1.38, 8.96], [1.022, 4.642, 8.417], [4.654, 8.32, 7.464], [8.212, 10.475, 9.245], [6.155, 9.027, 10.029], [7.579, 8.41, 7.755], [7.849, 2.363, 8.194], [8.641, 2.386, 12.454], [9.134, 9.117, 5.683], [0.514, 0.45, 15.963], [1.551, 3.405, 7.506], [7.151, 4.187, 9.821], [1.189, 8.236, 8.908], [5.956, 10.26, 12.309], [10.121, 5.918, 10.478], [5.184, 7.743, 12.056], [7.139, 3.821, 8.274], [3.384, 5.815, 11.697], [9.204, 5.132, 5.312], [2.139, 4.911, 11.215], [6.347, 9.361, 5.649], [3.873, 10.435, 6.052], [2.187, 4.864, 9.564], [5.222, 9.208, 11.345], [7.524, 7.031, 5.568], [6.007, 5.416, 11.701], [9.968, 2.771, 13.246], [2.306, 0.413, 6.194], [2.246, 1.498, 10.232], [7.704, 5.474, 5.906], [7.001, 9.549, 8.75], [0.225, 5.644, 5.699], [2.143, 3.384, 5.964], [7.676, 8.526, 6.13], [5.615, 3.677, 7.745], [6.231, 4.824, 5.5], [2.024, 1.841, 5.46], [4.825, 6.62, 9.631], [8.74, 1.96, 10.867], [0.423, 7.21, 5.243], [0.58, 5.734, 7.293], [1.295, 9.807, 5.528], [1.266, 4.502, 5.135], [0.193, 8.676, 5.968], [4.832, 6.386, 11.247], [7.421, 4.821, 11.258], [8.766, 1.492, 9.314], [8.627, 5.935, 11.087], [3.953, 1.321, 14.216], [5.728, 0.212, 18.256], [6.634, 0.29, 13.668], [9.224, 6.907, 22.031], [6.115, 5.285, 17.973], [7.474, 9.66, 23.804], [5.727, 8.371, 23.425], [3.95, 0.308, 20.209], [2.229, 4.387, 21.841], [3.782, 8.321, 19.837], [3.978, 1.977, 23.863], [7.508, 7.111, 16.472], [3.372, 10.309, 14.589], [0.486, 5.477, 20.149], [9.231, 3.128, 23.429], [0.476, 0.543, 22.33], [5.732, 4.379, 21.844], [0.48, 1.977, 23.858], [5.653, 7.812, 18.298], [2.401, 0.331, 18.03], [2.879, 3.063, 17.85], [9.225, 8.372, 23.423], [9.293, 9.445, 19.718], [3.972, 9.661, 23.799], [7.476, 7.219, 23.851], [9.231, 7.984, 18.264], [4.069, 6.017, 16.492], [4.058, 5.546, 19.963], [7.459, 8.336, 20.002], [7.476, 5.788, 22.324], [7.454, 1.501, 18.623], [7.462, 0.302, 20.237], [0.603, 8.235, 19.829], [5.652, 9.328, 19.734], [4.015, 2.986, 20.091], [2.144, 9.547, 19.688], [3.973, 7.221, 23.85], [3.976, 4.416, 23.796], [2.282, 4.114, 19.638], [0.388, 6.752, 18.388], [0.472, 9.662, 23.795], [3.975, 5.79, 22.324], [7.511, 6.885, 18.594], [7.397, 5.553, 20.204], [7.48, 1.975, 23.865], [3.977, 0.543, 22.337], [0.478, 4.418, 23.792], [3.835, 6.852, 18.351], [5.73, 9.63, 21.846], [2.227, 6.91, 22.027], [5.731, 3.125, 23.431], [2.229, 1.657, 22.042], [9.106, 0.288, 18.229], [5.726, 6.904, 22.034], [0.483, 0.245, 20.193], [2.224, 9.633, 21.841], [9.229, 4.382, 21.841], [2.229, 3.129, 23.427], [5.729, 1.654, 22.049], [4.095, 1.585, 18.605], [4.79, 3.813, 15.547], [9.227, 1.658, 22.045], [7.478, 0.54, 22.338], [9.164, 5.44, 18.34], [2.163, 8.122, 17.712], [7.589, 4.38, 15.711], [2.225, 8.373, 23.42], [6.083, 6.391, 14.42], [5.8, 4.137, 19.71], [0.475, 5.792, 22.319], [7.481, 4.416, 23.799], [9.22, 9.633, 21.844], [9.309, 4.015, 19.751], [2.818, 4.258, 16.081], [0.477, 7.222, 23.846], [3.824, 1.596, 12.588], [2.902, 2.318, 14.965], [7.101, 9.436, 14.479], [0.064, 6.247, 16.382], [0.339, 1.578, 17.81], [8.943, 2.837, 17.939], [1.527, 8.406, 14.29], [0.606, 6.555, 14.403], [0.668, 3.23, 16.249], [0.778, 1.928, 14.53], [7.487, 7.577, 14.728], [2.449, 9.479, 12.831], [9.084, 7.062, 13.978], [5.554, 1.19, 14.51], [7.53, 2.978, 20.059], [0.584, 2.979, 19.46], [2.121, 5.495, 18.126], [2.012, 9.551, 16.138], [9.461, 4.401, 16.46], [5.923, 5.164, 15.991], [1.938, 5.058, 14.535], [5.783, 2.697, 18.22]]}, "structure_after_r2SCAN": {"cell_angstrom": [10.5, 10.5, 29.0], "elements": "O O Si O Si O O O O O Si Si O O O O O O O Si O O Si O O O O O Si O O O O Si O Si O Si O O Si O O O Si O O O Si O Si Si Si Si Si O O O O O O O O O Si Si Si Si O Si O Si O O O Hf O O O O O O O Hf Hf O O O O O Hf Hf O O O O O O Hf Hf O O Hf O Hf O O Hf Hf O Hf Hf O O Hf O Hf O O Hf O O O O O O Hf O Hf O O Hf O O O Hf O Hf Hf O O Hf Hf O O O O O In O O In O In Ta In O O O O O In In Ta O O", "tags": "1110110010000111110001001100101010111010100110110100000000110000011111112122121211122221112122111121111112211221122212222121222211221112112221121111111111111111111111", "positions_angstrom": [[2.213, 3.511, 11.808], [10.211, 4.643, 9.414], [1.302, 0.69, 9.175], [2.556, 7.418, 8.604], [2.517, 1.941, 11.648], [8.058, 1.253, 13.207], [2.048, 0.667, 7.777], [3.734, 3.728, 5.844], [1.27, 9.64, 9.743], [0.396, 8.59, 7.56], [4.088, 7.032, 8.254], [5.14, 9.681, 6.725], [4.251, 5.845, 7.166], [1.514, 0.957, 12.495], [3.752, 9.69, 10.991], [7.742, 3.789, 12.353], [0.159, 7.289, 9.769], [0.723, 5.67, 11.648], [7.866, 5.01, 7.455], [4.957, 4.532, 6.528], [5.914, 10.472, 7.926], [10.346, 1.347, 8.914], [1.022, 4.642, 8.417], [4.654, 8.32, 7.464], [8.19, 10.494, 9.268], [6.224, 8.936, 10.003], [7.579, 8.41, 7.755], [7.849, 2.363, 8.194], [8.716, 2.489, 12.385], [9.134, 9.117, 5.683], [0.69, 0.53, 15.694], [1.551, 3.405, 7.506], [7.123, 4.206, 9.808], [1.189, 8.236, 8.908], [6.094, 10.334, 12.158], [10.102, 5.928, 10.451], [5.122, 7.842, 12.033], [7.139, 3.821, 8.274], [3.354, 5.938, 11.646], [9.204, 5.132, 5.312], [2.153, 4.977, 11.187], [6.347, 9.361, 5.649], [3.873, 10.435, 6.052], [2.188, 4.911, 9.538], [5.282, 9.275, 11.271], [7.524, 7.031, 5.568], [5.986, 5.478, 11.662], [10.057, 2.937, 13.113], [2.306, 0.413, 6.194], [2.268, 1.586, 10.103], [7.704, 5.474, 5.906], [7.001, 9.549, 8.75], [0.225, 5.644, 5.699], [2.143, 3.384, 5.964], [7.676, 8.526, 6.13], [5.615, 3.677, 7.745], [6.231, 4.824, 5.5], [2.024, 1.841, 5.46], [4.845, 6.642, 9.613], [8.791, 2.048, 10.809], [0.423, 7.21, 5.243], [0.58, 5.734, 7.293], [1.295, 9.807, 5.528], [1.266, 4.502, 5.135], [0.193, 8.676, 5.968], [4.823, 6.468, 11.232], [7.394, 4.866, 11.229], [8.769, 1.5, 9.296], [8.602, 5.968, 11.025], [4.1, 1.4, 13.978], [5.964, 0.301, 17.874], [6.767, 0.362, 13.53], [9.465, 7.003, 21.653], [6.342, 5.377, 17.622], [7.715, 9.756, 23.426], [5.968, 8.467, 23.047], [4.198, 0.397, 19.832], [2.47, 4.483, 21.463], [4.031, 8.404, 19.473], [4.219, 2.073, 23.485], [7.822, 7.154, 16.148], [3.543, 10.37, 14.29], [0.732, 5.577, 19.772], [9.471, 3.225, 23.051], [0.717, 0.639, 21.952], [5.973, 4.475, 21.466], [0.721, 2.073, 23.48], [5.898, 7.912, 17.922], [2.664, 0.402, 17.66], [3.114, 3.148, 17.516], [9.466, 8.468, 23.045], [9.52, 9.526, 19.348], [4.212, 9.758, 23.421], [7.716, 7.316, 23.473], [9.472, 8.057, 17.923], [4.316, 6.118, 16.134], [4.291, 5.635, 19.593], [7.692, 8.423, 19.643], [7.717, 5.884, 21.947], [7.678, 1.588, 18.254], [7.681, 0.388, 19.858], [0.848, 8.331, 19.467], [5.898, 9.426, 19.36], [4.259, 3.07, 19.735], [2.392, 9.624, 19.332], [4.214, 7.318, 23.473], [4.217, 4.513, 23.419], [2.529, 4.206, 19.282], [0.632, 6.837, 18.034], [0.713, 9.759, 23.417], [4.215, 5.886, 21.947], [7.746, 6.968, 18.251], [7.638, 5.632, 19.838], [7.721, 2.071, 23.488], [4.218, 0.639, 21.959], [0.719, 4.514, 23.414], [4.088, 6.946, 17.999], [5.971, 9.726, 21.468], [2.468, 7.006, 21.649], [5.971, 3.222, 23.053], [2.47, 1.754, 21.665], [9.308, 0.352, 17.86], [5.967, 7.0, 21.656], [0.728, 0.357, 19.776], [2.464, 9.729, 21.463], [9.469, 4.478, 21.463], [2.47, 3.225, 23.049], [5.97, 1.75, 21.672], [4.34, 1.679, 18.24], [4.975, 3.906, 15.165], [9.468, 1.754, 21.667], [7.719, 0.637, 21.96], [9.396, 5.517, 17.988], [2.399, 8.195, 17.373], [7.79, 4.415, 15.371], [2.466, 8.47, 23.042], [6.336, 6.474, 14.115], [6.037, 4.216, 19.352], [0.716, 5.888, 21.941], [7.722, 4.512, 23.421], [9.461, 9.729, 21.466], [9.537, 4.104, 19.4], [3.012, 4.381, 15.778], [0.718, 7.318, 23.469], [3.967, 1.692, 12.351], [3.062, 2.39, 14.727], [7.228, 9.528, 14.335], [0.266, 6.325, 16.038], [0.574, 1.636, 17.552], [9.189, 2.909, 17.598], [1.64, 8.481, 14.034], [0.75, 6.609, 14.057], [0.908, 3.355, 15.992], [0.927, 2.049, 14.323], [7.716, 7.679, 14.438], [2.515, 9.559, 12.589], [9.275, 7.208, 13.594], [5.685, 1.286, 14.323], [7.76, 3.06, 19.692], [0.823, 3.082, 19.138], [2.368, 5.57, 17.739], [2.196, 9.642, 15.841], [9.661, 4.471, 16.125], [6.129, 5.222, 15.64], [2.149, 5.164, 14.221], [6.014, 2.797, 17.844]]}, "run_times": ["melt and quench of 2 cells with the learned potential PET-MAD, 64 runs (166 atoms): 2,047 to 6,101 s each on 4 vCPUs (AMD EPYC, Intel Xeon).", "r²SCAN relaxation, 128 runs (166 atoms): 127 to 1,337 s each on 16 vCPUs (AMD EPYC, Intel Xeon).", "HSE06 single point, 4 runs (166 atoms): 655 to 1,292 s each on 16 vCPUs (AMD EPYC, Intel Xeon)."]}